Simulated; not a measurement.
{"formula": "La2AuO4", "space_group": "I4/mmm", "property": "Bader charges", "method": {"name": "r²SCAN, with Bader's analysis of the density", "program": "our DFT code", "known_error": "In our tests on over 100 crystals, our DFT code's and VASP's mean charges of an element differed by 0.01 e in the median, and by about 0.3 e at most, in perchlorates, where our DFT code's match a calculation with all the electrons."}, "notes": ["Sites are numbered by element in the order of the structure's list, and are given only where an element's atoms differ by 0.05 e or more.", "A Bader charge is not an oxidation state: in a salt it's usually smaller, and in an alloy it also counts how the atoms share the space.", "Our own script averages the atoms' charges, and gives any maximum of the density on a bond between two like atoms of a non-metal or metalloid to those atoms.", "Electrons between the atoms, as in an electride, count as an atom's unless the density has a maximum there.", "The values leave out spin–orbit coupling."], "values": {"mean_charges_e": {"La": 2.13, "Au": 0.73, "O": -1.25}, "charges_of_unlike_sites_e": {"O1": -1.13, "O2": -1.36}, "mean_basin_volumes_Å3": {"La": 18.3, "Au": 19.6, "O": 13.0}}, "structure": {"cell": {"a": 4.173, "c": 12.402}, "sites": [["La", "4e", 0, 0, 0.3476], ["Au", "2a", 0, 0, 0], ["O", "4c", 0, 0.5, 0], ["O", "4d", 0, 0.5, 0.25]], "relaxed_in": "r²SCAN", "starting_structure": "a calculated one from the Alexandria database"}, "ground_state": {"method": "r²SCAN", "program": "our DFT code", "energy_above_hull_meV_per_atom": 93, "magnetic_order": "none"}, "run_times": {"this_property": ["Our DFT code, r²SCAN single point with Bader charges (7 atoms, 800 k-points): 15 s on 4 vCPUs (Intel Xeon)."]}}